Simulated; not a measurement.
{"material": "Re₂P on 6H-SiC(000-1)", "family": "contacts to silicon carbide", "design": {"semiconductor": "6H-SiC", "face": "(000-1)", "contact": "Re2P"}, "name": "Re₂P on 6H-SiC(000-1)", "semiconductor": "6H-SiC", "semiconductor_face": "(000-1)", "contact": "Re2P", "contact_structure": "relaxed from COD 9009204", "contact_space_group": "Pnma", "spin": "none, so any magnetic order is left out", "terminating_element": null, "segregated_element": null, "method": "Periodic cells of alternating semiconductor and contact, each with two interfaces and its own orientation of the contact, which takes the strain. The learned potential PET-MAD chose each cell's endings and arrangement. Our DFT code then relaxed all but the semiconductor's middle in r²SCAN (PAW, 480 eV). A barrier joins r²SCAN's Fermi level to the bulk's HSE06 band edges through the electrostatic potential in that middle, with spin–orbit coupling in the valence edge. It is the named face's, and the interface energy is the mean of that face's and the opposite one's. The interface energy is against the bulk semiconductor and the strained contact, whose strain energy is the learned potential's, at the chemical potentials given, which are in the middle of any range that is left free, and against the pure element for any added atoms. That with no reservoir has each cell at the potentials that favour it least, of those that the two crystals allow. A relaxation has settled once its forces are under 0.12 eV/Å and the next step promises under 0.03 eV, or once they are under 0.35 eV/Å and two steps have gained under 0.03 eV.", "check_against_measurements": {"summary": "This method failed its comparison with measurements on such contacts. Against 8 published barriers of cleanly laid or reacted contacts on bare 6H-SiC, it was 0.39 eV off (root mean square), and 0.18 eV too high on average. Seven more, on oxygen-covered 3C-SiC, were 0.71 eV too low. Over all 15, the difference between two contacts was 0.51 eV off, which is worse than the 0.41 eV of predicting none, and had the right sign in only 12 of 23 pairs that differ by 0.2 eV or more. Most compounds, and interface energies, are unchecked. The calculated gaps are 0.11 to 0.14 eV under the measured ones in Hara's thesis (Kyoto University). So these values are this method's, and aren't known to be a real contact's.", "properties": {}}, "notes": ["with one cell, the barrier is that of the arrangement found, and another search could give a different one", "on this polar face the barrier is rough, as the potential's slope in the semiconductor's middle is followed in a straight line to the face", "every interface is clean and at 0 K; the search lets the outer 3 to 4 Å of each crystal mix, which for a reactive metal can take up most or all of the contact, as that may be only 11 Å thick", "the search is short and can miss the lowest arrangement, and the barriers have no image lowering or band bending", "the k-mesh is shifted to leave out the zone's centre, so states at a band's very edge aren't sampled; a negative barrier means that the Fermi level lies in the band, and its size is rough", "VASP supplied the band edges' small steps from the k-mesh to the true extrema, and the spin–orbit shift", "the search could add or remove outer atoms, so the element that meets the contact needn't be the one that usually ends this face"], "electron_barrier_eV": 1.34, "hole_barrier_eV": 1.57, "hse06_band_gap_eV": 2.91, "interface_energy_J_per_m2": 1.88, "interface_energy_with_no_reservoir_J_per_m2": 2.34, "values_are": "means over the cells", "cells_without_a_result": 0, "barrier_standard_error_eV": 0.27, "barrier_standard_error_is": "from the 0.27 eV by which such a contact's cells usually scatter", "chemical_potentials_against_the_elements_eV": {"Si": -0.36, "C": -0.36, "Re": -0.23, "P": -0.46}, "cells": [{"contact_face": "(001)", "contact_strains_percent": [4.5, -3.6], "area_angstrom2": 32.8, "formula": "C32P14Re26Si36", "electron_barrier_eV": 1.34, "hole_barrier_eV": 1.57, "interface_energy_J_per_m2": 1.88, "rough_electron_barrier_at_the_opposite_face_eV": 1.51, "k_mesh": [6, 6, 1], "largest_force_eV_per_angstrom": 0.067, "relaxation_settled": true, "thickest_mixed_layer_angstrom": 0.0, "contact_atoms": 40, "contact_atoms_over_3.6_angstrom_from_the_semiconductors": 30, "structure_from_the_learned_potential": {"lattice_angstrom": [[6.153, 0.0, 0.0], [3.077, 5.329, 0.0], [-0.008, 1.073, 39.774]], "species": ["P", "P", "Re", "Re", "Re", "Re", "P", "P", "Si", "Si", "Si", "Si", "C", "C", "C", "C", "Si", "Si", "Si", "Si", "C", "C", "C", "C", "Si", "Si", "Si", "Si", "C", "C", "C", "C", "Si", "Si", "Si", "Si", "C", "C", "C", "C", "Si", "Si", "Si", "Si", "C", "C", "C", "C", "Si", "Si", "Si", "Si", "C", "C", "C", "C", "Si", "Si", "Si", "Si", "C", "C", "C", "C", "Si", "Si", "Si", "Si", "C", "C", "C", "C", "Si", "Si", "Si", "Si", "Re", "Re", "P", "P", "Re", "Re", "Re", "Re", "P", "P", "Re", "Re", "Re", "Re", "P", "P", "Re", "Re", "Re", "Re", "P", "P", "Re", "Re", "Re", "Re", "P", "P", "Re", "Re", "Re", "Re"], "cartesian_positions_angstrom": [[1.54, 0.967, -14.63], [4.617, 0.968, -14.626], [3.078, 4.678, -14.075], [6.154, 4.678, -14.075], [6.155, 2.171, -13.108], [3.077, 2.171, -13.109], [7.694, 3.862, -12.403], [4.617, 3.861, -12.403], [6.154, 1.784, -10.558], [3.077, 1.784, -10.559], [4.616, 4.433, -10.25], [7.693, 4.434, -10.25], [1.538, 0.909, -9.822], [4.614, 0.91, -9.823], [6.154, 3.53, -9.706], [3.078, 3.529, -9.706], [1.538, 0.906, -7.908], [4.616, 0.906, -7.908], [6.154, 3.542, -7.84], [3.077, 3.542, -7.84], [3.077, 0.01, -7.268], [6.154, 0.009, -7.265], [4.616, 2.66, -7.231], [1.539, 2.66, -7.23], [0.001, 0.006, -5.361], [1.539, 2.661, -5.343], [6.154, 5.335, -5.363], [4.616, 2.661, -5.344], [4.615, 0.887, -4.719], [6.154, 3.556, -4.721], [1.54, 0.887, -4.719], [3.078, 3.556, -4.721], [4.615, 0.888, -2.831], [6.153, 3.553, -2.831], [1.538, 0.888, -2.831], [3.077, 3.553, -2.831], [3.077, 1.776, -2.204], [4.615, 4.441, -2.204], [6.153, 1.776, -2.204], [7.692, 4.441, -2.204], [3.077, 1.776, -0.317], [4.615, 4.441, -0.317], [6.153, 1.776, -0.317], [7.692, 4.441, -0.317], [0.0, 0.0, 0.307], [1.538, 2.664, 0.307], [6.153, 5.329, 0.307], [4.615, 2.664, 0.307], [0.0, 0.0, 2.2], [1.538, 2.664, 2.2], [6.153, 5.329, 2.2], [4.615, 2.664, 2.2], [3.077, 1.776, 2.831], [4.615, 4.441, 2.831], [6.153, 1.776, 2.831], [7.692, 4.441, 2.831], [3.076, 1.777, 4.72], [4.615, 4.436, 4.72], [6.153, 1.777, 4.72], [7.692, 4.436, 4.72], [4.615, 0.883, 5.339], [6.153, 3.554, 5.358], [1.538, 0.883, 5.339], [3.077, 3.554, 5.359], [4.614, 0.877, 7.222], [1.538, 0.877, 7.222], [6.154, 3.558, 7.263], [3.077, 3.558, 7.263], [1.538, 2.655, 7.841], [4.615, 2.655, 7.841], [3.076, 0.004, 7.878], [6.153, 0.004, 7.878], [1.545, 2.411, 9.704], [4.621, 2.411, 9.704], [3.075, 0.301, 9.773], [6.152, 0.301, 9.773], [7.684, 4.267, 11.326], [4.607, 4.267, 11.326], [6.146, 2.856, 12.446], [3.07, 2.856, 12.446], [3.072, 0.494, 12.891], [6.148, 0.494, 12.891], [7.688, 4.035, 14.138], [4.611, 4.035, 14.138], [4.609, 1.728, 14.489], [1.532, 1.728, 14.489], [3.07, 0.429, 15.649], [6.146, 0.429, 15.649], [3.068, 3.087, 16.408], [6.145, 3.087, 16.408], [7.682, 4.402, 17.522], [4.606, 4.402, 17.522], [1.53, 1.37, 17.895], [4.607, 1.37, 17.895], [3.067, 3.199, 19.196], [6.144, 3.199, 19.196], [3.066, 0.165, 19.587], [6.143, 0.165, 19.587], [1.528, 1.487, 20.692], [4.605, 1.486, 20.692], [7.685, 4.136, 21.473], [4.608, 4.136, 21.472], [3.069, 2.802, 22.65], [6.145, 2.802, 22.65], [3.069, 0.504, 22.887], [6.147, 0.504, 22.887], [7.685, 4.107, 24.233], [4.609, 4.106, 24.233]]}, "structure_relaxed_in_r2scan": {"lattice_angstrom": [[6.153, 0.0, 0.0], [3.077, 5.329, 0.0], [-0.007, 0.872, 39.673]], "species": ["P", "P", "Re", "Re", "Re", "Re", "P", "P", "Si", "Si", "Si", "Si", "C", "C", "C", "C", "Si", "Si", "Si", "Si", "C", "C", "C", "C", "Si", "Si", "Si", "Si", "C", "C", "C", "C", "Si", "Si", "Si", "Si", "C", "C", "C", "C", "Si", "Si", "Si", "Si", "C", "C", "C", "C", "Si", "Si", "Si", "Si", "C", "C", "C", "C", "Si", "Si", "Si", "Si", "C", "C", "C", "C", "Si", "Si", "Si", "Si", "C", "C", "C", "C", "Si", "Si", "Si", "Si", "Re", "Re", "P", "P", "Re", "Re", "Re", "Re", "P", "P", "Re", "Re", "Re", "Re", "P", "P", "Re", "Re", "Re", "Re", "P", "P", "Re", "Re", "Re", "Re", "P", "P", "Re", "Re", "Re", "Re"], "cartesian_positions_angstrom": [[1.535, 1.064, -14.702], [4.612, 1.066, -14.694], [3.075, 4.812, -14.052], [6.15, 4.812, -14.052], [6.151, 2.267, -13.154], [3.072, 2.267, -13.154], [7.688, 3.92, -12.408], [4.611, 3.917, -12.408], [6.154, 1.795, -10.555], [3.076, 1.795, -10.554], [4.615, 4.441, -10.249], [7.691, 4.441, -10.249], [1.538, 0.916, -9.825], [4.615, 0.916, -9.826], [6.153, 3.536, -9.705], [3.076, 3.536, -9.705], [1.539, 0.904, -7.906], [4.615, 0.905, -7.906], [6.153, 3.542, -7.84], [3.077, 3.541, -7.84], [3.077, 0.008, -7.262], [6.153, 0.009, -7.264], [4.615, 2.659, -7.227], [1.538, 2.66, -7.228], [0.0, 0.004, -5.362], [1.539, 2.659, -5.343], [6.153, 5.333, -5.36], [4.615, 2.66, -5.342], [4.616, 0.885, -4.717], [6.154, 3.555, -4.719], [1.538, 0.886, -4.716], [3.076, 3.556, -4.719], [4.615, 0.888, -2.831], [6.153, 3.553, -2.831], [1.538, 0.888, -2.831], [3.077, 3.553, -2.831], [3.077, 1.776, -2.204], [4.615, 4.441, -2.204], [6.153, 1.776, -2.204], [7.692, 4.441, -2.204], [3.077, 1.776, -0.317], [4.615, 4.441, -0.317], [6.153, 1.776, -0.317], [7.692, 4.441, -0.317], [0.0, 0.0, 0.307], [1.538, 2.664, 0.307], [6.153, 5.329, 0.307], [4.615, 2.664, 0.307], [0.0, 0.0, 2.2], [1.538, 2.664, 2.2], [6.153, 5.329, 2.2], [4.615, 2.664, 2.2], [3.077, 1.776, 2.831], [4.615, 4.441, 2.831], [6.153, 1.776, 2.831], [7.692, 4.441, 2.831], [3.077, 1.78, 4.718], [4.615, 4.438, 4.719], [6.153, 1.78, 4.718], [7.692, 4.438, 4.719], [4.615, 0.885, 5.331], [6.154, 3.557, 5.358], [1.538, 0.885, 5.331], [3.077, 3.557, 5.358], [4.615, 0.881, 7.208], [1.538, 0.881, 7.208], [6.154, 3.566, 7.261], [3.077, 3.566, 7.261], [1.539, 2.653, 7.838], [4.616, 2.653, 7.839], [3.076, 0.017, 7.871], [6.153, 0.017, 7.871], [1.545, 2.439, 9.695], [4.622, 2.439, 9.695], [3.071, 0.295, 9.777], [6.147, 0.295, 9.777], [7.687, 4.266, 11.324], [4.61, 4.266, 11.324], [6.147, 2.855, 12.456], [3.071, 2.855, 12.456], [3.073, 0.478, 12.896], [6.15, 0.478, 12.896], [7.686, 4.018, 14.119], [4.61, 4.019, 14.119], [4.609, 1.706, 14.454], [1.532, 1.706, 14.454], [3.07, 0.421, 15.643], [6.147, 0.421, 15.643], [3.076, 3.079, 16.369], [6.153, 3.079, 16.369], [7.69, 4.388, 17.506], [4.614, 4.388, 17.506], [1.533, 1.365, 17.86], [4.609, 1.364, 17.86], [3.068, 3.211, 19.157], [6.144, 3.211, 19.157], [3.069, 0.189, 19.536], [6.146, 0.189, 19.536], [1.529, 1.5, 20.68], [4.605, 1.5, 20.68], [7.679, 4.157, 21.406], [4.603, 4.157, 21.406], [3.064, 2.818, 22.545], [6.14, 2.818, 22.545], [3.063, 0.505, 22.836], [6.141, 0.505, 22.836], [7.681, 4.053, 24.178], [4.604, 4.051, 24.178]]}}], "notes_on_the_results": {"notes": ["the search could add or remove atoms at the chemical potentials given, as if from a reservoir, and the interface energy includes what that gained; had the two crystals been their only source, with pure elements left over, the same cells would give 2.34 J/m², or less if those elements reacted in turn"]}, "run_times": ["structure search with the learned potential PET-MAD (108 atoms): 753 s on 16 vCPUs (AMD EPYC).", "r²SCAN relaxation in our DFT code (108 atoms): 228 s on 16 vCPUs (Intel Xeon).", "r²SCAN single point in our DFT code (108 atoms): 420 s on 16 vCPUs (Intel Xeon)."]}